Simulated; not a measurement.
{"series": "XPS shifts: pairs of H in oxygen vacancies in amorphous In–Zn oxides", "what_changes": "Zn's share of the cations, and the rate of cooling where the members' names differ in it", "about": "These values are gathered from the members' own records, and the series may have further members that aren't given here. A pair of members is compared in the methods that have both. The methods disagree on it if two put it in opposite orders, each by more than any stated margin, and it's otherwise too close to tell if one is within that margin. Signs are counted likewise. A percentage is null where the mean size is within the margin. Agreement between methods doesn't show that they're right.", "quantities": [{"quantity": "the mean over a film of the In 3d shift of the nearest metal to an H on metal at charge +2, with the hole, in eV", "methods_and_checks": ["Plane-wave PAW DFT in VASP 6.6.1, with the potentials In_d, Ga_d_GW, Zn, O and H, at 450 eV, in a periodic amorphous cell of about 72 metal atoms, made self-consistent at the one k-point (¼, ¼, ¼). Each run begins with a rough one in PBEsol, which in a charged cell gives a BRMIX warning, as it starts from neutral atoms. Every run is a single point at a structure that r²SCAN relaxed in our DFT code, in a cell that a learned potential had quenched. A defect's structure is a minimum from a search about one site. It needn't be the lowest there, nor its charge the stable one. The cell has one defect for about 100 O, and a uniform background cancels any charge. Its O are matched to the perfect film's by the least movement, which also names any vacant site, and a distance from the defect is from the nearest of that site and its H. r²SCAN and LAK are meta-GGAs, and HSE06 is a screened hybrid. A shift is a core electron's binding energy, as XPS sees it, less its element's mean in the perfect cell. An initial-state shift has no hole, and is that of the depth of r²SCAN's 1s level, for the metals too. A shift with the hole comes from the cost in total energy of taking an electron from one atom's O 1s, In 3d, Ga 2p or Zn 2p shell and out of the cell, while the valence electrons relax, without spin, and the atoms and the other core electrons are held. That cost less the 1s level's depth is set against its mean over eight O, or two atoms of that metal, drawn at random from the perfect cell, and the difference is added to the initial-state shift. A defect's cell is aligned with the perfect one on the levels of the half of the atoms that lie furthest from the defect. The atoms described are any hydroxyl's O, the nearest metal to any H on metal and, where electrons are trapped, the nearby metal or pair of metals whose spheres gain most s electrons in r²SCAN. Beside an H, those must also match the metals that hold the electrons in our DFT code. If that leaves no O or no metal, the most changed one is added, which is that within 4 Å whose 1s level the defect moves most, up or down. In, Ga and Zn count as bonded to O within 2.65, 2.35 and 2.5 Å, and to H within 2.45, 2.2 and 2.25, and H to O within 1.3. An initial-state shift can have the wrong sign beside a defect: in our first 450 or so defects, r²SCAN's hole added 0.4 to 1.0 eV at a hydroxyl, and took 0.3 to 1.0 eV from a metal with trapped electrons, 0.2 ± 0.1 from a hydride's metal and 0.1 ± 0.2 from an O beside a vacancy. Beside a charged defect that was alone, with no free carriers, the shifts would be roughly 0.2 eV higher for each positive charge and lower for each negative one, which can be 100% of them, and that isn't added. The few drawn atoms leave the zero of the shifts with a hole unsure by about 0.04 eV, or 8% of a shift of 0.5 eV. In five defects' cells, a cutoff of 600 eV or four k-points moved r²SCAN's shifts by at most 0.01 eV, or 2% of their mean size. Between gases, such shifts were within about 5% of those of PySCF with all electrons, though each metal had only two or three gases. No larger cell was tried, and no second code has repeated a film. Against hydroxyls' measured O 1s shifts in eight crystalline hydroxides and oxyhydroxides, r²SCAN's were 14% (0.16 eV) off on average, mostly too small, which passes our bar of 25%. LAK's and HSE06's were 12% off. In amorphous InGaZnO₄, ZnGa₂O₄ and ZnAl₂O₄, seven separations of O 1s from a metal's line, less the same in that metal's own oxide, were 92% (0.23 eV) off in r²SCAN, which misses that bar, though the sources themselves scatter by 0.1 to 0.3 eV. The shifts of metal–metal bonds in GaSe and InSe had the right sign and were 33% too small, but are too few for a test. No shift at a vacancy or a hydride was checked. Sites with no such form, which can be most of them, give no value. Two sites that lead to one form count once, and a quantity is over those that have it in all its methods. The methods share their atoms, so they can agree on a difference that is only the sample's scatter."], "members": [{"member": "In:Ga:Zn = 1:0:0, cooled at 30 K/ps", "note": "Over 7 values, with a standard error of about 0.07.", "r²SCAN": 0.36, "LAK": 0.36, "HSE06": 0.37}, {"member": "In:Ga:Zn = 5:0:1, cooled at 30 K/ps", "note": "Over 4 values, with a standard error of about 0.11. In 1, the form leaves a lasting rearrangement of the film.", "r²SCAN": 0.4, "LAK": 0.39, "HSE06": 0.42}, {"member": "In:Ga:Zn = 2:0:1, cooled at 30 K/ps", "note": "Over 6 values, with a standard error of about 0.10. In 2, the form leaves a lasting rearrangement of the film.", "r²SCAN": -0.03, "LAK": -0.04, "HSE06": -0.04}, {"member": "In:Ga:Zn = 1:0:1, cooled at 10 K/ps", "note": "Over 4 values, with a standard error of about 0.11. In 1, the form leaves a lasting rearrangement of the film.", "r²SCAN": 0.23, "LAK": 0.24, "HSE06": 0.24}], "agreement": {"margin": 0.16, "all methods": {"on_each_member's_sign": {"agree": 3, "disagree": 0, "too_close_to_tell": 1}, "on_each_pair's_order": {"agree": 3, "disagree": 0, "too_close_to_tell": 3}}, "LAK against r²SCAN": {"on_each_member's_sign": {"agree": 3, "disagree": 0, "too_close_to_tell": 1}, "on_each_pair's_order": {"agree": 3, "disagree": 0, "too_close_to_tell": 3}, "mean_difference": -0.0025, "mean_absolute_difference_as_percent_of_the_mean_size": 2.9, "mean_absolute_difference_in_changes_between_members_as_percent_of_their_mean_size": 4.9}, "HSE06 against r²SCAN": {"on_each_member's_sign": {"agree": 3, "disagree": 0, "too_close_to_tell": 1}, "on_each_pair's_order": {"agree": 4, "disagree": 0, "too_close_to_tell": 2}, "mean_difference": 0.0075, "mean_absolute_difference_as_percent_of_the_mean_size": 4.9, "mean_absolute_difference_in_changes_between_members_as_percent_of_their_mean_size": 6.3}}}, {"quantity": "the mean over a film of the In 3d shift of the nearest metal to an H on metal at charge 0, with the hole, in eV", "methods_and_checks": ["Plane-wave PAW DFT in VASP 6.6.1, with the potentials In_d, Ga_d_GW, Zn, O and H, at 450 eV, in a periodic amorphous cell of about 72 metal atoms, made self-consistent at the one k-point (¼, ¼, ¼). Each run begins with a rough one in PBEsol, which in a charged cell gives a BRMIX warning, as it starts from neutral atoms. Every run is a single point at a structure that r²SCAN relaxed in our DFT code, in a cell that a learned potential had quenched. A defect's structure is a minimum from a search about one site. It needn't be the lowest there, nor its charge the stable one. The cell has one defect for about 100 O, and a uniform background cancels any charge. Its O are matched to the perfect film's by the least movement, which also names any vacant site, and a distance from the defect is from the nearest of that site and its H. r²SCAN and LAK are meta-GGAs, and HSE06 is a screened hybrid. A shift is a core electron's binding energy, as XPS sees it, less its element's mean in the perfect cell. An initial-state shift has no hole, and is that of the depth of r²SCAN's 1s level, for the metals too. A shift with the hole comes from the cost in total energy of taking an electron from one atom's O 1s, In 3d, Ga 2p or Zn 2p shell and out of the cell, while the valence electrons relax, without spin, and the atoms and the other core electrons are held. That cost less the 1s level's depth is set against its mean over eight O, or two atoms of that metal, drawn at random from the perfect cell, and the difference is added to the initial-state shift. A defect's cell is aligned with the perfect one on the levels of the half of the atoms that lie furthest from the defect. The atoms described are any hydroxyl's O, the nearest metal to any H on metal and, where electrons are trapped, the nearby metal or pair of metals whose spheres gain most s electrons in r²SCAN. Beside an H, those must also match the metals that hold the electrons in our DFT code. If that leaves no O or no metal, the most changed one is added, which is that within 4 Å whose 1s level the defect moves most, up or down. In, Ga and Zn count as bonded to O within 2.65, 2.35 and 2.5 Å, and to H within 2.45, 2.2 and 2.25, and H to O within 1.3. An initial-state shift can have the wrong sign beside a defect: in our first 450 or so defects, r²SCAN's hole added 0.4 to 1.0 eV at a hydroxyl, and took 0.3 to 1.0 eV from a metal with trapped electrons, 0.2 ± 0.1 from a hydride's metal and 0.1 ± 0.2 from an O beside a vacancy. Beside a charged defect that was alone, with no free carriers, the shifts would be roughly 0.2 eV higher for each positive charge and lower for each negative one, which can be 100% of them, and that isn't added. The few drawn atoms leave the zero of the shifts with a hole unsure by about 0.04 eV, or 8% of a shift of 0.5 eV. In five defects' cells, a cutoff of 600 eV or four k-points moved r²SCAN's shifts by at most 0.01 eV, or 2% of their mean size. Between gases, such shifts were within about 5% of those of PySCF with all electrons, though each metal had only two or three gases. No larger cell was tried, and no second code has repeated a film. Against hydroxyls' measured O 1s shifts in eight crystalline hydroxides and oxyhydroxides, r²SCAN's were 14% (0.16 eV) off on average, mostly too small, which passes our bar of 25%. LAK's and HSE06's were 12% off. In amorphous InGaZnO₄, ZnGa₂O₄ and ZnAl₂O₄, seven separations of O 1s from a metal's line, less the same in that metal's own oxide, were 92% (0.23 eV) off in r²SCAN, which misses that bar, though the sources themselves scatter by 0.1 to 0.3 eV. The shifts of metal–metal bonds in GaSe and InSe had the right sign and were 33% too small, but are too few for a test. No shift at a vacancy or a hydride was checked. Sites with no such form, which can be most of them, give no value. Two sites that lead to one form count once, and a quantity is over those that have it in all its methods. The methods share their atoms, so they can agree on a difference that is only the sample's scatter."], "members": [{"member": "In:Ga:Zn = 1:0:0, cooled at 30 K/ps", "note": "Over 14 values, with a standard error of about 0.07. In 2, the form leaves a lasting rearrangement of the film. In 2, the form relaxes to another structure in HSE06.", "r²SCAN": 0.15, "LAK": 0.15, "HSE06": 0.15}, {"member": "In:Ga:Zn = 5:0:1, cooled at 30 K/ps", "note": "Over 12 values, with a standard error of about 0.05. In 1, the form relaxes to another structure in HSE06. In 3, the form leaves a lasting rearrangement of the film.", "r²SCAN": 0.14, "LAK": 0.13, "HSE06": 0.15}, {"member": "In:Ga:Zn = 2:0:1, cooled at 30 K/ps", "note": "Over 12 values, with a standard error of about 0.08. In 2, the form relaxes to another structure in HSE06. In 3, the form leaves a lasting rearrangement of the film.", "r²SCAN": -0.06, "LAK": -0.07, "HSE06": -0.07}, {"member": "In:Ga:Zn = 1:0:1, cooled at 10 K/ps", "note": "Over 8 values, with a standard error of about 0.04. In 4, the form leaves a lasting rearrangement of the film. In 1, the form relaxes to another structure in HSE06.", "r²SCAN": -0.01, "LAK": 0.0, "HSE06": -0.02}], "agreement": {"margin": 0.11, "all methods": {"on_each_member's_sign": {"agree": 2, "disagree": 0, "too_close_to_tell": 2}, "on_each_pair's_order": {"agree": 4, "disagree": 0, "too_close_to_tell": 2}}, "LAK against r²SCAN": {"on_each_member's_sign": {"agree": 2, "disagree": 0, "too_close_to_tell": 2}, "on_each_pair's_order": {"agree": 4, "disagree": 0, "too_close_to_tell": 2}, "mean_difference": -0.0025, "mean_absolute_difference_as_percent_of_the_mean_size": null, "mean_absolute_difference_in_changes_between_members_as_percent_of_their_mean_size": 9.0}, "HSE06 against r²SCAN": {"on_each_member's_sign": {"agree": 2, "disagree": 0, "too_close_to_tell": 2}, "on_each_pair's_order": {"agree": 4, "disagree": 0, "too_close_to_tell": 2}, "mean_difference": -0.0025, "mean_absolute_difference_as_percent_of_the_mean_size": null, "mean_absolute_difference_in_changes_between_members_as_percent_of_their_mean_size": 9.0}}}, {"quantity": "the mean over a film of the O 1s shift of a hydroxyl's O at charge +2, with the hole, in eV", "methods_and_checks": ["Plane-wave PAW DFT in VASP 6.6.1, with the potentials In_d, Ga_d_GW, Zn, O and H, at 450 eV, in a periodic amorphous cell of about 72 metal atoms, made self-consistent at the one k-point (¼, ¼, ¼). Each run begins with a rough one in PBEsol, which in a charged cell gives a BRMIX warning, as it starts from neutral atoms. Every run is a single point at a structure that r²SCAN relaxed in our DFT code, in a cell that a learned potential had quenched. A defect's structure is a minimum from a search about one site. It needn't be the lowest there, nor its charge the stable one. The cell has one defect for about 100 O, and a uniform background cancels any charge. Its O are matched to the perfect film's by the least movement, which also names any vacant site, and a distance from the defect is from the nearest of that site and its H. r²SCAN and LAK are meta-GGAs, and HSE06 is a screened hybrid. A shift is a core electron's binding energy, as XPS sees it, less its element's mean in the perfect cell. An initial-state shift has no hole, and is that of the depth of r²SCAN's 1s level, for the metals too. A shift with the hole comes from the cost in total energy of taking an electron from one atom's O 1s, In 3d, Ga 2p or Zn 2p shell and out of the cell, while the valence electrons relax, without spin, and the atoms and the other core electrons are held. That cost less the 1s level's depth is set against its mean over eight O, or two atoms of that metal, drawn at random from the perfect cell, and the difference is added to the initial-state shift. A defect's cell is aligned with the perfect one on the levels of the half of the atoms that lie furthest from the defect. The atoms described are any hydroxyl's O, the nearest metal to any H on metal and, where electrons are trapped, the nearby metal or pair of metals whose spheres gain most s electrons in r²SCAN. Beside an H, those must also match the metals that hold the electrons in our DFT code. If that leaves no O or no metal, the most changed one is added, which is that within 4 Å whose 1s level the defect moves most, up or down. In, Ga and Zn count as bonded to O within 2.65, 2.35 and 2.5 Å, and to H within 2.45, 2.2 and 2.25, and H to O within 1.3. An initial-state shift can have the wrong sign beside a defect: in our first 450 or so defects, r²SCAN's hole added 0.4 to 1.0 eV at a hydroxyl, and took 0.3 to 1.0 eV from a metal with trapped electrons, 0.2 ± 0.1 from a hydride's metal and 0.1 ± 0.2 from an O beside a vacancy. Beside a charged defect that was alone, with no free carriers, the shifts would be roughly 0.2 eV higher for each positive charge and lower for each negative one, which can be 100% of them, and that isn't added. The few drawn atoms leave the zero of the shifts with a hole unsure by about 0.04 eV, or 8% of a shift of 0.5 eV. In five defects' cells, a cutoff of 600 eV or four k-points moved r²SCAN's shifts by at most 0.01 eV, or 2% of their mean size. Between gases, such shifts were within about 5% of those of PySCF with all electrons, though each metal had only two or three gases. No larger cell was tried, and no second code has repeated a film. Against hydroxyls' measured O 1s shifts in eight crystalline hydroxides and oxyhydroxides, r²SCAN's were 14% (0.16 eV) off on average, mostly too small, which passes our bar of 25%. LAK's and HSE06's were 12% off. In amorphous InGaZnO₄, ZnGa₂O₄ and ZnAl₂O₄, seven separations of O 1s from a metal's line, less the same in that metal's own oxide, were 92% (0.23 eV) off in r²SCAN, which misses that bar, though the sources themselves scatter by 0.1 to 0.3 eV. The shifts of metal–metal bonds in GaSe and InSe had the right sign and were 33% too small, but are too few for a test. No shift at a vacancy or a hydride was checked. Sites with no such form, which can be most of them, give no value. Two sites that lead to one form count once, and a quantity is over those that have it in all its methods. The methods share their atoms, so they can agree on a difference that is only the sample's scatter."], "members": [{"member": "In:Ga:Zn = 1:0:0, cooled at 30 K/ps", "note": "Over 7 values, with a standard error of about 0.17.", "r²SCAN": 1.98, "LAK": 2.14, "HSE06": 1.99}, {"member": "In:Ga:Zn = 5:0:1, cooled at 30 K/ps", "note": "Over 7 values, with a standard error of about 0.11. In 1, the form leaves a lasting rearrangement of the film.", "r²SCAN": 1.55, "LAK": 1.71, "HSE06": 1.55}, {"member": "In:Ga:Zn = 2:0:1, cooled at 30 K/ps", "note": "Over 8 values, with a standard error of about 0.12. In 2, the form leaves a lasting rearrangement of the film.", "r²SCAN": 1.51, "LAK": 1.68, "HSE06": 1.52}, {"member": "In:Ga:Zn = 1:0:1, cooled at 10 K/ps", "note": "Over 7 values, with a standard error of about 0.08. In 1, the form relaxes to another structure in HSE06. In 1, the form leaves a lasting rearrangement of the film.", "r²SCAN": 1.5, "LAK": 1.66, "HSE06": 1.53}, {"member": "In:Ga:Zn = 1:0:2, cooled at 10 K/ps", "note": "Over 7 values, with a standard error of about 0.15.", "r²SCAN": 1.45, "LAK": 1.61, "HSE06": 1.49}, {"member": "In:Ga:Zn = 1:0:3, cooled at 30 K/ps", "note": "Over 7 values, with a standard error of about 0.12.", "r²SCAN": 1.72, "LAK": 1.87, "HSE06": 1.76}, {"member": "In:Ga:Zn = 1:0:5, cooled at 30 K/ps", "note": "Over 6 values, with a standard error of about 0.20. In 1, the form leaves a lasting rearrangement of the film.", "r²SCAN": 1.55, "LAK": 1.7, "HSE06": 1.6}], "agreement": {"margin": 0.29, "all methods": {"on_each_member's_sign": {"agree": 7, "disagree": 0}, "on_each_pair's_order": {"agree": 5, "disagree": 0, "too_close_to_tell": 16}}, "LAK against r²SCAN": {"on_each_member's_sign": {"agree": 7, "disagree": 0}, "on_each_pair's_order": {"agree": 5, "disagree": 0, "too_close_to_tell": 16}, "mean_difference": 0.159, "mean_absolute_difference_as_percent_of_the_mean_size": 9.9, "mean_absolute_difference_in_changes_between_members_as_percent_of_their_mean_size": null}, "HSE06 against r²SCAN": {"on_each_member's_sign": {"agree": 7, "disagree": 0}, "on_each_pair's_order": {"agree": 5, "disagree": 0, "too_close_to_tell": 16}, "mean_difference": 0.0257, "mean_absolute_difference_as_percent_of_the_mean_size": 1.6, "mean_absolute_difference_in_changes_between_members_as_percent_of_their_mean_size": null}}}, {"quantity": "the mean over a film of the O 1s shift of the most changed O within 4 Å at charge 0, with the hole, in eV", "methods_and_checks": ["Plane-wave PAW DFT in VASP 6.6.1, with the potentials In_d, Ga_d_GW, Zn, O and H, at 450 eV, in a periodic amorphous cell of about 72 metal atoms, made self-consistent at the one k-point (¼, ¼, ¼). Each run begins with a rough one in PBEsol, which in a charged cell gives a BRMIX warning, as it starts from neutral atoms. Every run is a single point at a structure that r²SCAN relaxed in our DFT code, in a cell that a learned potential had quenched. A defect's structure is a minimum from a search about one site. It needn't be the lowest there, nor its charge the stable one. The cell has one defect for about 100 O, and a uniform background cancels any charge. Its O are matched to the perfect film's by the least movement, which also names any vacant site, and a distance from the defect is from the nearest of that site and its H. r²SCAN and LAK are meta-GGAs, and HSE06 is a screened hybrid. A shift is a core electron's binding energy, as XPS sees it, less its element's mean in the perfect cell. An initial-state shift has no hole, and is that of the depth of r²SCAN's 1s level, for the metals too. A shift with the hole comes from the cost in total energy of taking an electron from one atom's O 1s, In 3d, Ga 2p or Zn 2p shell and out of the cell, while the valence electrons relax, without spin, and the atoms and the other core electrons are held. That cost less the 1s level's depth is set against its mean over eight O, or two atoms of that metal, drawn at random from the perfect cell, and the difference is added to the initial-state shift. A defect's cell is aligned with the perfect one on the levels of the half of the atoms that lie furthest from the defect. The atoms described are any hydroxyl's O, the nearest metal to any H on metal and, where electrons are trapped, the nearby metal or pair of metals whose spheres gain most s electrons in r²SCAN. Beside an H, those must also match the metals that hold the electrons in our DFT code. If that leaves no O or no metal, the most changed one is added, which is that within 4 Å whose 1s level the defect moves most, up or down. In, Ga and Zn count as bonded to O within 2.65, 2.35 and 2.5 Å, and to H within 2.45, 2.2 and 2.25, and H to O within 1.3. An initial-state shift can have the wrong sign beside a defect: in our first 450 or so defects, r²SCAN's hole added 0.4 to 1.0 eV at a hydroxyl, and took 0.3 to 1.0 eV from a metal with trapped electrons, 0.2 ± 0.1 from a hydride's metal and 0.1 ± 0.2 from an O beside a vacancy. Beside a charged defect that was alone, with no free carriers, the shifts would be roughly 0.2 eV higher for each positive charge and lower for each negative one, which can be 100% of them, and that isn't added. The few drawn atoms leave the zero of the shifts with a hole unsure by about 0.04 eV, or 8% of a shift of 0.5 eV. In five defects' cells, a cutoff of 600 eV or four k-points moved r²SCAN's shifts by at most 0.01 eV, or 2% of their mean size. Between gases, such shifts were within about 5% of those of PySCF with all electrons, though each metal had only two or three gases. No larger cell was tried, and no second code has repeated a film. Against hydroxyls' measured O 1s shifts in eight crystalline hydroxides and oxyhydroxides, r²SCAN's were 14% (0.16 eV) off on average, mostly too small, which passes our bar of 25%. LAK's and HSE06's were 12% off. In amorphous InGaZnO₄, ZnGa₂O₄ and ZnAl₂O₄, seven separations of O 1s from a metal's line, less the same in that metal's own oxide, were 92% (0.23 eV) off in r²SCAN, which misses that bar, though the sources themselves scatter by 0.1 to 0.3 eV. The shifts of metal–metal bonds in GaSe and InSe had the right sign and were 33% too small, but are too few for a test. No shift at a vacancy or a hydride was checked. Sites with no such form, which can be most of them, give no value. Two sites that lead to one form count once, and a quantity is over those that have it in all its methods. The methods share their atoms, so they can agree on a difference that is only the sample's scatter."], "members": [{"member": "In:Ga:Zn = 1:0:0, cooled at 30 K/ps", "note": "Over 7 values, with a standard error of about 0.08. In 1, the form leaves a lasting rearrangement of the film. In 1, the form relaxes to another structure in HSE06.", "r²SCAN": -0.04, "LAK": -0.04, "HSE06": -0.04}, {"member": "In:Ga:Zn = 5:0:1, cooled at 30 K/ps", "note": "Over 8 values, with a standard error of about 0.13. In 1, the form relaxes to another structure in HSE06. In 2, the form leaves a lasting rearrangement of the film.", "r²SCAN": -0.12, "LAK": -0.12, "HSE06": -0.13}, {"member": "In:Ga:Zn = 2:0:1, cooled at 30 K/ps", "note": "Over 8 values, with a standard error of about 0.14. In 1, the form relaxes to another structure in HSE06. In 2, the form leaves a lasting rearrangement of the film.", "r²SCAN": -0.26, "LAK": -0.27, "HSE06": -0.28}, {"member": "In:Ga:Zn = 1:0:1, cooled at 10 K/ps", "note": "Over 7 values, with a standard error of about 0.08. In 3, the form leaves a lasting rearrangement of the film. In 1, the form relaxes to another structure in HSE06.", "r²SCAN": 0.01, "LAK": 0.01, "HSE06": 0.01}, {"member": "In:Ga:Zn = 1:0:2, cooled at 10 K/ps", "note": "Over 8 values, with a standard error of about 0.16. In 1, the form lies over another that a wider search found at its site. In 2, the form leaves a lasting rearrangement of the film.", "r²SCAN": -0.14, "LAK": -0.13, "HSE06": -0.13}, {"member": "In:Ga:Zn = 1:0:3, cooled at 30 K/ps", "note": "Over 7 values, with a standard error of about 0.14. In 2, the form leaves a lasting rearrangement of the film.", "r²SCAN": -0.34, "LAK": -0.35, "HSE06": -0.36}, {"member": "In:Ga:Zn = 1:0:5, cooled at 30 K/ps", "note": "Over 6 values, with a standard error of about 0.14.", "r²SCAN": -0.39, "LAK": -0.37, "HSE06": -0.39}], "agreement": {"margin": 0.23, "all methods": {"on_each_member's_sign": {"agree": 3, "disagree": 0, "too_close_to_tell": 4}, "on_each_pair's_order": {"agree": 7, "disagree": 0, "too_close_to_tell": 14}}, "LAK against r²SCAN": {"on_each_member's_sign": {"agree": 3, "disagree": 0, "too_close_to_tell": 4}, "on_each_pair's_order": {"agree": 7, "disagree": 0, "too_close_to_tell": 14}, "mean_difference": 0.00143, "mean_absolute_difference_as_percent_of_the_mean_size": null, "mean_absolute_difference_in_changes_between_members_as_percent_of_their_mean_size": null}, "HSE06 against r²SCAN": {"on_each_member's_sign": {"agree": 3, "disagree": 0, "too_close_to_tell": 4}, "on_each_pair's_order": {"agree": 7, "disagree": 0, "too_close_to_tell": 14}, "mean_difference": -0.00571, "mean_absolute_difference_as_percent_of_the_mean_size": null, "mean_absolute_difference_in_changes_between_members_as_percent_of_their_mean_size": null}}}, {"quantity": "the mean over a film of the change from the perfect film in the mean initial-state shift of the O other than a hydroxyl's within 4 Å of the defect at charge +2, in eV", "methods_and_checks": ["Plane-wave PAW DFT in VASP 6.6.1, with the potentials In_d, Ga_d_GW, Zn, O and H, at 450 eV, in a periodic amorphous cell of about 72 metal atoms, made self-consistent at the one k-point (¼, ¼, ¼). Each run begins with a rough one in PBEsol, which in a charged cell gives a BRMIX warning, as it starts from neutral atoms. Every run is a single point at a structure that r²SCAN relaxed in our DFT code, in a cell that a learned potential had quenched. A defect's structure is a minimum from a search about one site. It needn't be the lowest there, nor its charge the stable one. The cell has one defect for about 100 O, and a uniform background cancels any charge. Its O are matched to the perfect film's by the least movement, which also names any vacant site, and a distance from the defect is from the nearest of that site and its H. r²SCAN and LAK are meta-GGAs, and HSE06 is a screened hybrid. A shift is a core electron's binding energy, as XPS sees it, less its element's mean in the perfect cell. An initial-state shift has no hole, and is that of the depth of r²SCAN's 1s level, for the metals too. A shift with the hole comes from the cost in total energy of taking an electron from one atom's O 1s, In 3d, Ga 2p or Zn 2p shell and out of the cell, while the valence electrons relax, without spin, and the atoms and the other core electrons are held. That cost less the 1s level's depth is set against its mean over eight O, or two atoms of that metal, drawn at random from the perfect cell, and the difference is added to the initial-state shift. A defect's cell is aligned with the perfect one on the levels of the half of the atoms that lie furthest from the defect. The atoms described are any hydroxyl's O, the nearest metal to any H on metal and, where electrons are trapped, the nearby metal or pair of metals whose spheres gain most s electrons in r²SCAN. Beside an H, those must also match the metals that hold the electrons in our DFT code. If that leaves no O or no metal, the most changed one is added, which is that within 4 Å whose 1s level the defect moves most, up or down. In, Ga and Zn count as bonded to O within 2.65, 2.35 and 2.5 Å, and to H within 2.45, 2.2 and 2.25, and H to O within 1.3. An initial-state shift can have the wrong sign beside a defect: in our first 450 or so defects, r²SCAN's hole added 0.4 to 1.0 eV at a hydroxyl, and took 0.3 to 1.0 eV from a metal with trapped electrons, 0.2 ± 0.1 from a hydride's metal and 0.1 ± 0.2 from an O beside a vacancy. Beside a charged defect that was alone, with no free carriers, the shifts would be roughly 0.2 eV higher for each positive charge and lower for each negative one, which can be 100% of them, and that isn't added. The few drawn atoms leave the zero of the shifts with a hole unsure by about 0.04 eV, or 8% of a shift of 0.5 eV. In five defects' cells, a cutoff of 600 eV or four k-points moved r²SCAN's shifts by at most 0.01 eV, or 2% of their mean size. Between gases, such shifts were within about 5% of those of PySCF with all electrons, though each metal had only two or three gases. No larger cell was tried, and no second code has repeated a film. Against hydroxyls' measured O 1s shifts in eight crystalline hydroxides and oxyhydroxides, r²SCAN's were 14% (0.16 eV) off on average, mostly too small, which passes our bar of 25%. LAK's and HSE06's were 12% off. In amorphous InGaZnO₄, ZnGa₂O₄ and ZnAl₂O₄, seven separations of O 1s from a metal's line, less the same in that metal's own oxide, were 92% (0.23 eV) off in r²SCAN, which misses that bar, though the sources themselves scatter by 0.1 to 0.3 eV. The shifts of metal–metal bonds in GaSe and InSe had the right sign and were 33% too small, but are too few for a test. No shift at a vacancy or a hydride was checked. Sites with no such form, which can be most of them, give no value. Two sites that lead to one form count once, and a quantity is over those that have it in all its methods. The methods share their atoms, so they can agree on a difference that is only the sample's scatter."], "members": [{"member": "In:Ga:Zn = 1:0:0, cooled at 30 K/ps", "note": "Over 7 values, with a standard error of about 0.02.", "r²SCAN": 0.16}, {"member": "In:Ga:Zn = 5:0:1, cooled at 30 K/ps", "note": "Over 7 values, with a standard error of about 0.02. In 1, the form leaves a lasting rearrangement of the film.", "r²SCAN": 0.16}, {"member": "In:Ga:Zn = 2:0:1, cooled at 30 K/ps", "note": "Over 8 values, with a standard error of about 0.02. In 2, the form leaves a lasting rearrangement of the film.", "r²SCAN": 0.14}, {"member": "In:Ga:Zn = 1:0:1, cooled at 10 K/ps", "note": "Over 7 values, with a standard error of about 0.03. In 1, the form relaxes to another structure in HSE06. In 1, the form leaves a lasting rearrangement of the film.", "r²SCAN": 0.11}, {"member": "In:Ga:Zn = 1:0:2, cooled at 10 K/ps", "note": "Over 7 values, with a standard error of about 0.01.", "r²SCAN": 0.14}, {"member": "In:Ga:Zn = 1:0:3, cooled at 30 K/ps", "note": "Over 7 values, with a standard error of about 0.02.", "r²SCAN": 0.14}, {"member": "In:Ga:Zn = 1:0:5, cooled at 30 K/ps", "note": "Over 6 values, with a standard error of about 0.02. In 1, the form leaves a lasting rearrangement of the film.", "r²SCAN": 0.1}]}, {"quantity": "the mean over a film of the change from the perfect film in the mean initial-state shift of the O within 4 Å of the defect at charge 0, in eV", "methods_and_checks": ["Plane-wave PAW DFT in VASP 6.6.1, with the potentials In_d, Ga_d_GW, Zn, O and H, at 450 eV, in a periodic amorphous cell of about 72 metal atoms, made self-consistent at the one k-point (¼, ¼, ¼). Each run begins with a rough one in PBEsol, which in a charged cell gives a BRMIX warning, as it starts from neutral atoms. Every run is a single point at a structure that r²SCAN relaxed in our DFT code, in a cell that a learned potential had quenched. A defect's structure is a minimum from a search about one site. It needn't be the lowest there, nor its charge the stable one. The cell has one defect for about 100 O, and a uniform background cancels any charge. Its O are matched to the perfect film's by the least movement, which also names any vacant site, and a distance from the defect is from the nearest of that site and its H. r²SCAN and LAK are meta-GGAs, and HSE06 is a screened hybrid. A shift is a core electron's binding energy, as XPS sees it, less its element's mean in the perfect cell. An initial-state shift has no hole, and is that of the depth of r²SCAN's 1s level, for the metals too. A shift with the hole comes from the cost in total energy of taking an electron from one atom's O 1s, In 3d, Ga 2p or Zn 2p shell and out of the cell, while the valence electrons relax, without spin, and the atoms and the other core electrons are held. That cost less the 1s level's depth is set against its mean over eight O, or two atoms of that metal, drawn at random from the perfect cell, and the difference is added to the initial-state shift. A defect's cell is aligned with the perfect one on the levels of the half of the atoms that lie furthest from the defect. The atoms described are any hydroxyl's O, the nearest metal to any H on metal and, where electrons are trapped, the nearby metal or pair of metals whose spheres gain most s electrons in r²SCAN. Beside an H, those must also match the metals that hold the electrons in our DFT code. If that leaves no O or no metal, the most changed one is added, which is that within 4 Å whose 1s level the defect moves most, up or down. In, Ga and Zn count as bonded to O within 2.65, 2.35 and 2.5 Å, and to H within 2.45, 2.2 and 2.25, and H to O within 1.3. An initial-state shift can have the wrong sign beside a defect: in our first 450 or so defects, r²SCAN's hole added 0.4 to 1.0 eV at a hydroxyl, and took 0.3 to 1.0 eV from a metal with trapped electrons, 0.2 ± 0.1 from a hydride's metal and 0.1 ± 0.2 from an O beside a vacancy. Beside a charged defect that was alone, with no free carriers, the shifts would be roughly 0.2 eV higher for each positive charge and lower for each negative one, which can be 100% of them, and that isn't added. The few drawn atoms leave the zero of the shifts with a hole unsure by about 0.04 eV, or 8% of a shift of 0.5 eV. In five defects' cells, a cutoff of 600 eV or four k-points moved r²SCAN's shifts by at most 0.01 eV, or 2% of their mean size. Between gases, such shifts were within about 5% of those of PySCF with all electrons, though each metal had only two or three gases. No larger cell was tried, and no second code has repeated a film. Against hydroxyls' measured O 1s shifts in eight crystalline hydroxides and oxyhydroxides, r²SCAN's were 14% (0.16 eV) off on average, mostly too small, which passes our bar of 25%. LAK's and HSE06's were 12% off. In amorphous InGaZnO₄, ZnGa₂O₄ and ZnAl₂O₄, seven separations of O 1s from a metal's line, less the same in that metal's own oxide, were 92% (0.23 eV) off in r²SCAN, which misses that bar, though the sources themselves scatter by 0.1 to 0.3 eV. The shifts of metal–metal bonds in GaSe and InSe had the right sign and were 33% too small, but are too few for a test. No shift at a vacancy or a hydride was checked. Sites with no such form, which can be most of them, give no value. Two sites that lead to one form count once, and a quantity is over those that have it in all its methods. The methods share their atoms, so they can agree on a difference that is only the sample's scatter."], "members": [{"member": "In:Ga:Zn = 1:0:0, cooled at 30 K/ps", "note": "Over 7 values, with a standard error of about 0.03. In 1, the form leaves a lasting rearrangement of the film. In 1, the form relaxes to another structure in HSE06.", "r²SCAN": -0.02}, {"member": "In:Ga:Zn = 5:0:1, cooled at 30 K/ps", "note": "Over 8 values, with a standard error of about 0.02. In 1, the form relaxes to another structure in HSE06. In 2, the form leaves a lasting rearrangement of the film.", "r²SCAN": 0.02}, {"member": "In:Ga:Zn = 2:0:1, cooled at 30 K/ps", "note": "Over 8 values, with a standard error of about 0.04. In 1, the form relaxes to another structure in HSE06. In 2, the form leaves a lasting rearrangement of the film.", "r²SCAN": 0.0}, {"member": "In:Ga:Zn = 1:0:1, cooled at 10 K/ps", "note": "Over 7 values, with a standard error of about 0.03. In 3, the form leaves a lasting rearrangement of the film. In 1, the form relaxes to another structure in HSE06.", "r²SCAN": -0.02}, {"member": "In:Ga:Zn = 1:0:2, cooled at 10 K/ps", "note": "Over 8 values, with a standard error of about 0.03. In 1, the form lies over another that a wider search found at its site. In 2, the form leaves a lasting rearrangement of the film.", "r²SCAN": -0.02}, {"member": "In:Ga:Zn = 1:0:3, cooled at 30 K/ps", "note": "Over 7 values, with a standard error of about 0.01. In 2, the form leaves a lasting rearrangement of the film.", "r²SCAN": -0.01}, {"member": "In:Ga:Zn = 1:0:5, cooled at 30 K/ps", "note": "Over 6 values, with a standard error of about 0.01.", "r²SCAN": 0.0}]}, {"quantity": "the mean over a film of the change from the perfect film in the number of the cell's O other than a hydroxyl's with an initial-state shift of over +0.8 eV at charge +2", "methods_and_checks": ["Plane-wave PAW DFT in VASP 6.6.1, with the potentials In_d, Ga_d_GW, Zn, O and H, at 450 eV, in a periodic amorphous cell of about 72 metal atoms, made self-consistent at the one k-point (¼, ¼, ¼). Each run begins with a rough one in PBEsol, which in a charged cell gives a BRMIX warning, as it starts from neutral atoms. Every run is a single point at a structure that r²SCAN relaxed in our DFT code, in a cell that a learned potential had quenched. A defect's structure is a minimum from a search about one site. It needn't be the lowest there, nor its charge the stable one. The cell has one defect for about 100 O, and a uniform background cancels any charge. Its O are matched to the perfect film's by the least movement, which also names any vacant site, and a distance from the defect is from the nearest of that site and its H. r²SCAN and LAK are meta-GGAs, and HSE06 is a screened hybrid. A shift is a core electron's binding energy, as XPS sees it, less its element's mean in the perfect cell. An initial-state shift has no hole, and is that of the depth of r²SCAN's 1s level, for the metals too. A shift with the hole comes from the cost in total energy of taking an electron from one atom's O 1s, In 3d, Ga 2p or Zn 2p shell and out of the cell, while the valence electrons relax, without spin, and the atoms and the other core electrons are held. That cost less the 1s level's depth is set against its mean over eight O, or two atoms of that metal, drawn at random from the perfect cell, and the difference is added to the initial-state shift. A defect's cell is aligned with the perfect one on the levels of the half of the atoms that lie furthest from the defect. The atoms described are any hydroxyl's O, the nearest metal to any H on metal and, where electrons are trapped, the nearby metal or pair of metals whose spheres gain most s electrons in r²SCAN. Beside an H, those must also match the metals that hold the electrons in our DFT code. If that leaves no O or no metal, the most changed one is added, which is that within 4 Å whose 1s level the defect moves most, up or down. In, Ga and Zn count as bonded to O within 2.65, 2.35 and 2.5 Å, and to H within 2.45, 2.2 and 2.25, and H to O within 1.3. An initial-state shift can have the wrong sign beside a defect: in our first 450 or so defects, r²SCAN's hole added 0.4 to 1.0 eV at a hydroxyl, and took 0.3 to 1.0 eV from a metal with trapped electrons, 0.2 ± 0.1 from a hydride's metal and 0.1 ± 0.2 from an O beside a vacancy. Beside a charged defect that was alone, with no free carriers, the shifts would be roughly 0.2 eV higher for each positive charge and lower for each negative one, which can be 100% of them, and that isn't added. The few drawn atoms leave the zero of the shifts with a hole unsure by about 0.04 eV, or 8% of a shift of 0.5 eV. In five defects' cells, a cutoff of 600 eV or four k-points moved r²SCAN's shifts by at most 0.01 eV, or 2% of their mean size. Between gases, such shifts were within about 5% of those of PySCF with all electrons, though each metal had only two or three gases. No larger cell was tried, and no second code has repeated a film. Against hydroxyls' measured O 1s shifts in eight crystalline hydroxides and oxyhydroxides, r²SCAN's were 14% (0.16 eV) off on average, mostly too small, which passes our bar of 25%. LAK's and HSE06's were 12% off. In amorphous InGaZnO₄, ZnGa₂O₄ and ZnAl₂O₄, seven separations of O 1s from a metal's line, less the same in that metal's own oxide, were 92% (0.23 eV) off in r²SCAN, which misses that bar, though the sources themselves scatter by 0.1 to 0.3 eV. The shifts of metal–metal bonds in GaSe and InSe had the right sign and were 33% too small, but are too few for a test. No shift at a vacancy or a hydride was checked. Sites with no such form, which can be most of them, give no value. Two sites that lead to one form count once, and a quantity is over those that have it in all its methods. The methods share their atoms, so they can agree on a difference that is only the sample's scatter."], "members": [{"member": "In:Ga:Zn = 1:0:0, cooled at 30 K/ps", "note": "Over 7 values, with a standard error of about 0.34.", "r²SCAN": 0.86}, {"member": "In:Ga:Zn = 5:0:1, cooled at 30 K/ps", "note": "Over 7 values, with a standard error of about 0.20. In 1, the form leaves a lasting rearrangement of the film.", "r²SCAN": 0.43}, {"member": "In:Ga:Zn = 2:0:1, cooled at 30 K/ps", "note": "Over 8 values, with a standard error of about 0.26. In 2, the form leaves a lasting rearrangement of the film.", "r²SCAN": 0.38}, {"member": "In:Ga:Zn = 1:0:1, cooled at 10 K/ps", "note": "Over 7 values, with a standard error of about 0.30. In 1, the form relaxes to another structure in HSE06. In 1, the form leaves a lasting rearrangement of the film.", "r²SCAN": 0.43}, {"member": "In:Ga:Zn = 1:0:2, cooled at 10 K/ps", "note": "Over 7 values, with a standard error of about 0.34.", "r²SCAN": 0.14}, {"member": "In:Ga:Zn = 1:0:3, cooled at 30 K/ps", "note": "Over 7 values, with a standard error of about 0.29.", "r²SCAN": 0.29}, {"member": "In:Ga:Zn = 1:0:5, cooled at 30 K/ps", "note": "Over 6 values, with a standard error of about 0.21. In 1, the form leaves a lasting rearrangement of the film.", "r²SCAN": 0.33}]}, {"quantity": "the mean over a film of the change from the perfect film in the number of the cell's O with an initial-state shift of over +0.8 eV at charge 0", "methods_and_checks": ["Plane-wave PAW DFT in VASP 6.6.1, with the potentials In_d, Ga_d_GW, Zn, O and H, at 450 eV, in a periodic amorphous cell of about 72 metal atoms, made self-consistent at the one k-point (¼, ¼, ¼). Each run begins with a rough one in PBEsol, which in a charged cell gives a BRMIX warning, as it starts from neutral atoms. Every run is a single point at a structure that r²SCAN relaxed in our DFT code, in a cell that a learned potential had quenched. A defect's structure is a minimum from a search about one site. It needn't be the lowest there, nor its charge the stable one. The cell has one defect for about 100 O, and a uniform background cancels any charge. Its O are matched to the perfect film's by the least movement, which also names any vacant site, and a distance from the defect is from the nearest of that site and its H. r²SCAN and LAK are meta-GGAs, and HSE06 is a screened hybrid. A shift is a core electron's binding energy, as XPS sees it, less its element's mean in the perfect cell. An initial-state shift has no hole, and is that of the depth of r²SCAN's 1s level, for the metals too. A shift with the hole comes from the cost in total energy of taking an electron from one atom's O 1s, In 3d, Ga 2p or Zn 2p shell and out of the cell, while the valence electrons relax, without spin, and the atoms and the other core electrons are held. That cost less the 1s level's depth is set against its mean over eight O, or two atoms of that metal, drawn at random from the perfect cell, and the difference is added to the initial-state shift. A defect's cell is aligned with the perfect one on the levels of the half of the atoms that lie furthest from the defect. The atoms described are any hydroxyl's O, the nearest metal to any H on metal and, where electrons are trapped, the nearby metal or pair of metals whose spheres gain most s electrons in r²SCAN. Beside an H, those must also match the metals that hold the electrons in our DFT code. If that leaves no O or no metal, the most changed one is added, which is that within 4 Å whose 1s level the defect moves most, up or down. In, Ga and Zn count as bonded to O within 2.65, 2.35 and 2.5 Å, and to H within 2.45, 2.2 and 2.25, and H to O within 1.3. An initial-state shift can have the wrong sign beside a defect: in our first 450 or so defects, r²SCAN's hole added 0.4 to 1.0 eV at a hydroxyl, and took 0.3 to 1.0 eV from a metal with trapped electrons, 0.2 ± 0.1 from a hydride's metal and 0.1 ± 0.2 from an O beside a vacancy. Beside a charged defect that was alone, with no free carriers, the shifts would be roughly 0.2 eV higher for each positive charge and lower for each negative one, which can be 100% of them, and that isn't added. The few drawn atoms leave the zero of the shifts with a hole unsure by about 0.04 eV, or 8% of a shift of 0.5 eV. In five defects' cells, a cutoff of 600 eV or four k-points moved r²SCAN's shifts by at most 0.01 eV, or 2% of their mean size. Between gases, such shifts were within about 5% of those of PySCF with all electrons, though each metal had only two or three gases. No larger cell was tried, and no second code has repeated a film. Against hydroxyls' measured O 1s shifts in eight crystalline hydroxides and oxyhydroxides, r²SCAN's were 14% (0.16 eV) off on average, mostly too small, which passes our bar of 25%. LAK's and HSE06's were 12% off. In amorphous InGaZnO₄, ZnGa₂O₄ and ZnAl₂O₄, seven separations of O 1s from a metal's line, less the same in that metal's own oxide, were 92% (0.23 eV) off in r²SCAN, which misses that bar, though the sources themselves scatter by 0.1 to 0.3 eV. The shifts of metal–metal bonds in GaSe and InSe had the right sign and were 33% too small, but are too few for a test. No shift at a vacancy or a hydride was checked. Sites with no such form, which can be most of them, give no value. Two sites that lead to one form count once, and a quantity is over those that have it in all its methods. The methods share their atoms, so they can agree on a difference that is only the sample's scatter."], "members": [{"member": "In:Ga:Zn = 1:0:0, cooled at 30 K/ps", "note": "Over 7 values, with a standard error of about 0.26. In 1, the form leaves a lasting rearrangement of the film. In 1, the form relaxes to another structure in HSE06.", "r²SCAN": 0.14}, {"member": "In:Ga:Zn = 5:0:1, cooled at 30 K/ps", "note": "Over 8 values, with a standard error of about 0.18. In 1, the form relaxes to another structure in HSE06. In 2, the form leaves a lasting rearrangement of the film.", "r²SCAN": 0.38}, {"member": "In:Ga:Zn = 2:0:1, cooled at 30 K/ps", "note": "Over 8 values, with a standard error of about 0.19. In 1, the form relaxes to another structure in HSE06. In 2, the form leaves a lasting rearrangement of the film.", "r²SCAN": 0.0}, {"member": "In:Ga:Zn = 1:0:1, cooled at 10 K/ps", "note": "Over 7 values, with a standard error of about 0.14. In 3, the form leaves a lasting rearrangement of the film. In 1, the form relaxes to another structure in HSE06.", "r²SCAN": -0.14}, {"member": "In:Ga:Zn = 1:0:2, cooled at 10 K/ps", "note": "Over 8 values, with a standard error of about 0.19. In 1, the form lies over another that a wider search found at its site. In 2, the form leaves a lasting rearrangement of the film.", "r²SCAN": 0.0}, {"member": "In:Ga:Zn = 1:0:3, cooled at 30 K/ps", "note": "Over 7 values, with a standard error of about 0.000. In 2, the form leaves a lasting rearrangement of the film.", "r²SCAN": 0.0}, {"member": "In:Ga:Zn = 1:0:5, cooled at 30 K/ps", "note": "Over 6 values, with a standard error of about 0.17.", "r²SCAN": 0.17}]}, {"quantity": "the mean over a film of the Zn 2p shift of the nearest metal to an H on metal at charge 0, with the hole, in eV", "methods_and_checks": ["Plane-wave PAW DFT in VASP 6.6.1, with the potentials In_d, Ga_d_GW, Zn, O and H, at 450 eV, in a periodic amorphous cell of about 72 metal atoms, made self-consistent at the one k-point (¼, ¼, ¼). Each run begins with a rough one in PBEsol, which in a charged cell gives a BRMIX warning, as it starts from neutral atoms. Every run is a single point at a structure that r²SCAN relaxed in our DFT code, in a cell that a learned potential had quenched. A defect's structure is a minimum from a search about one site. It needn't be the lowest there, nor its charge the stable one. The cell has one defect for about 100 O, and a uniform background cancels any charge. Its O are matched to the perfect film's by the least movement, which also names any vacant site, and a distance from the defect is from the nearest of that site and its H. r²SCAN and LAK are meta-GGAs, and HSE06 is a screened hybrid. A shift is a core electron's binding energy, as XPS sees it, less its element's mean in the perfect cell. An initial-state shift has no hole, and is that of the depth of r²SCAN's 1s level, for the metals too. A shift with the hole comes from the cost in total energy of taking an electron from one atom's O 1s, In 3d, Ga 2p or Zn 2p shell and out of the cell, while the valence electrons relax, without spin, and the atoms and the other core electrons are held. That cost less the 1s level's depth is set against its mean over eight O, or two atoms of that metal, drawn at random from the perfect cell, and the difference is added to the initial-state shift. A defect's cell is aligned with the perfect one on the levels of the half of the atoms that lie furthest from the defect. The atoms described are any hydroxyl's O, the nearest metal to any H on metal and, where electrons are trapped, the nearby metal or pair of metals whose spheres gain most s electrons in r²SCAN. Beside an H, those must also match the metals that hold the electrons in our DFT code. If that leaves no O or no metal, the most changed one is added, which is that within 4 Å whose 1s level the defect moves most, up or down. In, Ga and Zn count as bonded to O within 2.65, 2.35 and 2.5 Å, and to H within 2.45, 2.2 and 2.25, and H to O within 1.3. An initial-state shift can have the wrong sign beside a defect: in our first 450 or so defects, r²SCAN's hole added 0.4 to 1.0 eV at a hydroxyl, and took 0.3 to 1.0 eV from a metal with trapped electrons, 0.2 ± 0.1 from a hydride's metal and 0.1 ± 0.2 from an O beside a vacancy. Beside a charged defect that was alone, with no free carriers, the shifts would be roughly 0.2 eV higher for each positive charge and lower for each negative one, which can be 100% of them, and that isn't added. The few drawn atoms leave the zero of the shifts with a hole unsure by about 0.04 eV, or 8% of a shift of 0.5 eV. In five defects' cells, a cutoff of 600 eV or four k-points moved r²SCAN's shifts by at most 0.01 eV, or 2% of their mean size. Between gases, such shifts were within about 5% of those of PySCF with all electrons, though each metal had only two or three gases. No larger cell was tried, and no second code has repeated a film. Against hydroxyls' measured O 1s shifts in eight crystalline hydroxides and oxyhydroxides, r²SCAN's were 14% (0.16 eV) off on average, mostly too small, which passes our bar of 25%. LAK's and HSE06's were 12% off. In amorphous InGaZnO₄, ZnGa₂O₄ and ZnAl₂O₄, seven separations of O 1s from a metal's line, less the same in that metal's own oxide, were 92% (0.23 eV) off in r²SCAN, which misses that bar, though the sources themselves scatter by 0.1 to 0.3 eV. The shifts of metal–metal bonds in GaSe and InSe had the right sign and were 33% too small, but are too few for a test. No shift at a vacancy or a hydride was checked. Sites with no such form, which can be most of them, give no value. Two sites that lead to one form count once, and a quantity is over those that have it in all its methods. The methods share their atoms, so they can agree on a difference that is only the sample's scatter."], "members": [{"member": "In:Ga:Zn = 2:0:1, cooled at 30 K/ps", "note": "Over 4 values, with a standard error of about 0.06. In 1, the form leaves a lasting rearrangement of the film.", "r²SCAN": 0.17, "LAK": 0.14, "HSE06": 0.17}, {"member": "In:Ga:Zn = 1:0:1, cooled at 10 K/ps", "note": "Over 5 values, with a standard error of about 0.10. In 2, the form leaves a lasting rearrangement of the film. In 1, the form relaxes to another structure in HSE06.", "r²SCAN": 0.13, "LAK": 0.09, "HSE06": 0.1}, {"member": "In:Ga:Zn = 1:0:2, cooled at 10 K/ps", "note": "Over 13 values, with a standard error of about 0.07. In 2, the form lies over another that a wider search found at its site. In 3, the form leaves a lasting rearrangement of the film.", "r²SCAN": 0.16, "LAK": 0.12, "HSE06": 0.14}, {"member": "In:Ga:Zn = 1:0:3, cooled at 30 K/ps", "note": "Over 11 values, with a standard error of about 0.06. In 4, the form leaves a lasting rearrangement of the film.", "r²SCAN": 0.17, "LAK": 0.14, "HSE06": 0.16}, {"member": "In:Ga:Zn = 1:0:5, cooled at 30 K/ps", "note": "Over 10 values, with a standard error of about 0.11.", "r²SCAN": 0.24, "LAK": 0.22, "HSE06": 0.25}], "agreement": {"margin": 0.16, "all methods": {"on_each_member's_sign": {"agree": 1, "disagree": 0, "too_close_to_tell": 4}, "on_each_pair's_order": {"agree": 0, "disagree": 0, "too_close_to_tell": 10}}, "LAK against r²SCAN": {"on_each_member's_sign": {"agree": 1, "disagree": 0, "too_close_to_tell": 4}, "on_each_pair's_order": {"agree": 0, "disagree": 0, "too_close_to_tell": 10}, "mean_difference": -0.032, "mean_absolute_difference_as_percent_of_the_mean_size": 18.4, "mean_absolute_difference_in_changes_between_members_as_percent_of_their_mean_size": null}, "HSE06 against r²SCAN": {"on_each_member's_sign": {"agree": 2, "disagree": 0, "too_close_to_tell": 3}, "on_each_pair's_order": {"agree": 0, "disagree": 0, "too_close_to_tell": 10}, "mean_difference": -0.01, "mean_absolute_difference_as_percent_of_the_mean_size": 8.0, "mean_absolute_difference_in_changes_between_members_as_percent_of_their_mean_size": null}}}, {"quantity": "the mean over a film of the Zn 2p shift of the nearest metal to an H on metal at charge +2, with the hole, in eV", "methods_and_checks": ["Plane-wave PAW DFT in VASP 6.6.1, with the potentials In_d, Ga_d_GW, Zn, O and H, at 450 eV, in a periodic amorphous cell of about 72 metal atoms, made self-consistent at the one k-point (¼, ¼, ¼). Each run begins with a rough one in PBEsol, which in a charged cell gives a BRMIX warning, as it starts from neutral atoms. Every run is a single point at a structure that r²SCAN relaxed in our DFT code, in a cell that a learned potential had quenched. A defect's structure is a minimum from a search about one site. It needn't be the lowest there, nor its charge the stable one. The cell has one defect for about 100 O, and a uniform background cancels any charge. Its O are matched to the perfect film's by the least movement, which also names any vacant site, and a distance from the defect is from the nearest of that site and its H. r²SCAN and LAK are meta-GGAs, and HSE06 is a screened hybrid. A shift is a core electron's binding energy, as XPS sees it, less its element's mean in the perfect cell. An initial-state shift has no hole, and is that of the depth of r²SCAN's 1s level, for the metals too. A shift with the hole comes from the cost in total energy of taking an electron from one atom's O 1s, In 3d, Ga 2p or Zn 2p shell and out of the cell, while the valence electrons relax, without spin, and the atoms and the other core electrons are held. That cost less the 1s level's depth is set against its mean over eight O, or two atoms of that metal, drawn at random from the perfect cell, and the difference is added to the initial-state shift. A defect's cell is aligned with the perfect one on the levels of the half of the atoms that lie furthest from the defect. The atoms described are any hydroxyl's O, the nearest metal to any H on metal and, where electrons are trapped, the nearby metal or pair of metals whose spheres gain most s electrons in r²SCAN. Beside an H, those must also match the metals that hold the electrons in our DFT code. If that leaves no O or no metal, the most changed one is added, which is that within 4 Å whose 1s level the defect moves most, up or down. In, Ga and Zn count as bonded to O within 2.65, 2.35 and 2.5 Å, and to H within 2.45, 2.2 and 2.25, and H to O within 1.3. An initial-state shift can have the wrong sign beside a defect: in our first 450 or so defects, r²SCAN's hole added 0.4 to 1.0 eV at a hydroxyl, and took 0.3 to 1.0 eV from a metal with trapped electrons, 0.2 ± 0.1 from a hydride's metal and 0.1 ± 0.2 from an O beside a vacancy. Beside a charged defect that was alone, with no free carriers, the shifts would be roughly 0.2 eV higher for each positive charge and lower for each negative one, which can be 100% of them, and that isn't added. The few drawn atoms leave the zero of the shifts with a hole unsure by about 0.04 eV, or 8% of a shift of 0.5 eV. In five defects' cells, a cutoff of 600 eV or four k-points moved r²SCAN's shifts by at most 0.01 eV, or 2% of their mean size. Between gases, such shifts were within about 5% of those of PySCF with all electrons, though each metal had only two or three gases. No larger cell was tried, and no second code has repeated a film. Against hydroxyls' measured O 1s shifts in eight crystalline hydroxides and oxyhydroxides, r²SCAN's were 14% (0.16 eV) off on average, mostly too small, which passes our bar of 25%. LAK's and HSE06's were 12% off. In amorphous InGaZnO₄, ZnGa₂O₄ and ZnAl₂O₄, seven separations of O 1s from a metal's line, less the same in that metal's own oxide, were 92% (0.23 eV) off in r²SCAN, which misses that bar, though the sources themselves scatter by 0.1 to 0.3 eV. The shifts of metal–metal bonds in GaSe and InSe had the right sign and were 33% too small, but are too few for a test. No shift at a vacancy or a hydride was checked. Sites with no such form, which can be most of them, give no value. Two sites that lead to one form count once, and a quantity is over those that have it in all its methods. The methods share their atoms, so they can agree on a difference that is only the sample's scatter."], "members": [{"member": "In:Ga:Zn = 1:0:2, cooled at 10 K/ps", "note": "Over 6 values, with a standard error of about 0.05.", "r²SCAN": 0.47, "LAK": 0.44, "HSE06": 0.48}, {"member": "In:Ga:Zn = 1:0:3, cooled at 30 K/ps", "note": "Over 5 values, with a standard error of about 0.13.", "r²SCAN": 0.53, "LAK": 0.52, "HSE06": 0.54}, {"member": "In:Ga:Zn = 1:0:5, cooled at 30 K/ps", "note": "Over 5 values, with a standard error of about 0.05. In 1, the form leaves a lasting rearrangement of the film.", "r²SCAN": 0.25, "LAK": 0.23, "HSE06": 0.26}], "agreement": {"margin": 0.18, "all methods": {"on_each_member's_sign": {"agree": 3, "disagree": 0}, "on_each_pair's_order": {"agree": 2, "disagree": 0, "too_close_to_tell": 1}}, "LAK against r²SCAN": {"on_each_member's_sign": {"agree": 3, "disagree": 0}, "on_each_pair's_order": {"agree": 2, "disagree": 0, "too_close_to_tell": 1}, "mean_difference": -0.02, "mean_absolute_difference_as_percent_of_the_mean_size": 4.8, "mean_absolute_difference_in_changes_between_members_as_percent_of_their_mean_size": 7.1}, "HSE06 against r²SCAN": {"on_each_member's_sign": {"agree": 3, "disagree": 0}, "on_each_pair's_order": {"agree": 2, "disagree": 0, "too_close_to_tell": 1}, "mean_difference": 0.01, "mean_absolute_difference_as_percent_of_the_mean_size": 2.4, "mean_absolute_difference_in_changes_between_members_as_percent_of_their_mean_size": 0.0}}}]}